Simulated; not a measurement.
{"formula": "Sc2S3", "space_group": "P-3m1", "property": "effective masses", "method": {"name": "r²SCAN+rVV10 without spin–orbit coupling or phonons, as the bare bands' conductivity masses, averaged over each edge's carriers at 300 K", "program": "Our DFT code and BoltzTraP2 26.3.1", "known_error": "In our tests against HSE06 with spin–orbit coupling, r²SCAN's mean masses were 8% off for the electrons of 12 semiconductors and 13% off for the holes of nine, which were mostly too light."}, "notes": ["A carrier's mass is the harmonic mean over directions.", "The distance to the next band is the least at one k-point, among the states within 0.1 eV of the edge.", "Coordinates of k are in the reciprocal axes of the conventional cell.", "The remaining notes are on the crystal's structure and ground state.", "The gap in r²SCAN+rVV10 is typically 20 to 30% too narrow, by our tests."], "caution": "The crystal's structure or ground state is in some doubt; see the notes after the results.", "values": {"electron_mass_mₑ": 0.7, "electron_masses_by_direction_mₑ": {"in the ab plane": 0.68, "along c": 0.72}, "electron_density_of_states_mass_mₑ": 2.2, "effective_density_of_conduction_states_at_300_K_per_cm3": 8e+19, "conduction_bottom_at": "M", "distance_to_the_next_conduction_band_eV": 1.09, "hole_mass_mₑ": 0.95, "hole_masses_by_direction_mₑ": {"in the ab plane": 1.5, "along c": 0.54}, "hole_density_of_states_mass_mₑ": 3.1, "effective_density_of_valence_states_at_300_K_per_cm3": 1.4e+20, "valence_top_at": "near k = (0.07, 0.07, 0)", "distance_to_the_next_valence_band_eV": 0.15}, "structure": {"cell": {"a": 3.719, "c": 8.992}, "sites": [["Sc", "2d", "1/3", "2/3", 0.1885], ["S", "1a", 0, 0, 0], ["S", "2d", "1/3", "2/3", 0.6762]], "relaxed_in": "r²SCAN+rVV10", "starting_structure": "a calculated one from the Open Quantum Materials Database"}, "ground_state": {"method": "r²SCAN+rVV10", "program": "our DFT code", "energy_above_hull_meV_per_atom": 80, "magnetic_order": "none"}, "repeats": [{"of": "a calculation of effective masses", "report": ["Carrier masses, on the structure that our DFT code relaxed, by BoltzTraP2 on VASP's bands in r²SCAN+rVV10 without spin–orbit coupling, whose gap is 1.90 eV. They are averaged over the carriers in all of a band edge's valleys at 300 K, with one relaxation time. Below, k is in the reciprocal axes of the conventional cell.", "Electrons, whose edge lies at M: 0.68 mₑ in the ab plane and 0.72 along c, with a harmonic mean of 0.70. Their density-of-states mass, with all bands and valleys, is 2.16 mₑ. At the edge's own wavevector, the next band lies 1.30 eV higher. Among the states within 0.1 eV of the edge, that vertical distance falls to about 1.09 eV.", "Holes, whose edge lies at a point near k = (0.05, 0.07, 0.01): 1.53 mₑ in the ab plane and 0.54 along c, with a harmonic mean of 0.95. Their density-of-states mass, with all bands and valleys, is 3.10 mₑ. At the edge's own wavevector, the next band lies 0.47 eV lower. Among the states within 0.1 eV of the edge, that vertical distance falls to about 0.15 eV.", "Each run chooses its own uniform k-mesh, which here has 605 points, so part of any difference from another run may be the mesh's."], "run_times": {"this_calculation": ["BoltzTraP2, band interpolation and Boltzmann transport (5 atoms, 4 bands, 539 irreducible k-points): 15 s on 4 vCPUs (Intel Xeon)."]}}], "notes_on_the_results": {"notes": ["The remaining notes are on the crystal's structure and ground state.", "The crystal lies 80 meV per atom above another structure of this formula, one from the Materials Project in space group Fddd."]}, "run_times": {"this_property": ["Our DFT code, r²SCAN+rVV10 single point with band energies, 4 runs (5 atoms, 72 k-points): from 4 s (bands at 1 k-point) to 10 s (bands at 255 k-points) on 4 vCPUs (AMD EPYC), summing to 30 s.", "Our DFT code, r²SCAN+rVV10 single point with band energies, 2 runs (5 atoms, 72 k-points, bands at 320 k-points): 4 to 6 s each on 16 vCPUs (AMD EPYC).", "BoltzTraP2, band interpolation and Boltzmann transport (5 atoms, 4 bands, 539 irreducible k-points): 10 s on 4 vCPUs (Intel Xeon).", "Together these used 5.3 vCPU-minutes."]}}